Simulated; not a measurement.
{"subject": "a clean grain boundary", "material": "Ir (fcc)", "boundary": "Σ29 (730)[001] symmetric tilt boundary", "method": "Plane-wave PAW DFT in our DFT code, at 0 K, without vibrations or spin–orbit coupling. The cell is a periodic bicrystal of 94 atoms, with two equivalent boundaries about 12 Å apart. r²SCAN relaxed its atoms (to 0.01 eV/Å, from a shaken start in place of the program's test for saddles) and its third vector, with the other two held at r²SCAN's bulk lattice. The boundary's energy is the bicrystal's excess over the perfect crystal, on the same k-points in the plane. The work of separation is the energy to part one boundary into two faces in the same repeat, so it has no plastic work and no larger reconstruction. The faces are as the cut leaves them, and may keep part of the boundary. r²SCAN relaxed the faces on a coarser mesh, and their energy is on the bicrystal's. The values in PBEsol and RPBE are single points on r²SCAN's structures, scaled evenly to each method's own bulk volume. The bicrystal's mesh has 64 k-points, a Gaussian smearing of 0.15 eV is extrapolated to none, and the smooth cutoff's middle is 570 eV in r²SCAN, 450 eV in PBEsol and 450 eV in RPBE. The search for lower electronic states was on for these energies.", "search": "Potentials only proposed the structures. 828 trials, many with annealing, varied the grains' slide and the boundary's number of atoms, in repeats of up to 2 coincidence cells. Most ran on the learned potential NEP89, and the learned potential PET-MAD ranked the best. The first two searches, which were independent, ended on the same energy. r²SCAN relaxed 4 candidates, and this is the lowest that ended soundly, or the simplest within 0.003 J/m² plus 0.7% of it. The cut is the weakest that the potential found among 71 flat and wavy ones, with the two weakest compared in r²SCAN.", "lab_check": "This sort missed its lab check, of clean boundaries in metals. The median of three of our higher-energy boundaries stood for a polycrystal. The energies were measured hot, and ours are at 0 K. Works of separation are unchecked.", "our_tests": "These are of samples from all our crystals. Of 62 boundaries searched again, about three times as long and from other seeds, 4 fell by 3 to 5% in energy and no other by over 1%. In 30, grains 1.7 times as thick changed the energy by 1.3% on average (at most 6.5%), and the excess volume by 0.03 Å (10% of its mean). Relaxing 13 again, with no symmetry and the program's own tolerances and test for saddles, left 12 within 0.5%, while one grain of the other transformed. On six, VASP's r²SCAN was within 3% of our DFT code's in the work of separation, and in the energy within 4%, or 0.003 J/m² for a twin of 0.02.", "geometry": {"relation": "The upper grain is the lower one turned by 180° about the boundary's normal.", "disorientation_deg": 43.6, "lower_grain's_directions": {"x": "[001]", "y": "[3-70]"}, "r²SCAN_lattice_constants_A": [3.845, 3.845, 3.845], "in_series": ["symmetric tilt about [001], at 46.4° (the tilt angle, which is 0° on (100))"]}, "boundary_energy_J_m2": {"r²SCAN": 1.853, "PBEsol": 2.028, "RPBE": 1.698}, "work_of_separation_J_m2": {"r²SCAN": 4.82, "PBEsol": 5.08, "RPBE": 3.92}, "agreement": "The methods agree on the sign of the boundary's energy, and span 18% of r²SCAN's value. The methods agree on the sign of the work of separation, and span 24% of r²SCAN's value.", "r²SCAN_form": {"about": "A bond joins atoms within 3.28 Å. An atom is disturbed if its nearest shells, of twelve or more atoms, lie, as a root mean square, over a tenth of the shortest bond from their places in either grain. A hole's radius is the distance from its middle to the nearest nucleus. Counts are for one boundary.", "excess_volume_A3_per_A2": 0.41, "repeat_in_coincidence_cells": 1, "repeat's_area_A2": 56.3, "the_boundary's_plane_is": "a glide plane", "disturbed_atoms_per_nm2": 32.0, "net_bonds_missing_per_nm2": 21.3, "bonds_cut_in_separation_per_nm2": 39.1, "shortest_distances_A": {"bicrystal": {"Ir–Ir": 2.37}, "bulk": {"Ir–Ir": 2.72}}, "roomiest_hole's_radius_A": {"bicrystal": 2.2, "bulk": 1.92}}, "r²SCAN_sites": {"about": "The 10 most disturbed of the boundary's unlike sites, and then the bulk's.", "columns": ["element", "height_over_the_boundary_A", "in_each_repeat", "bonds", "shortest_bond_A", "mean_bond_A", "voronoi_volume_A3", "bader_charge_e"], "rows": [["Ir", 0.5, 2, 12, 2.58, 2.86, 16.7, -0.01], ["Ir", 0.59, 2, 11, 2.57, 2.78, 15.6, -0.04], ["Ir", 0.53, 2, 10, 2.37, 2.68, 14.4, -0.03], ["Ir", 1.92, 2, 10, 2.57, 2.66, 14.8, -0.01], ["Ir", 1.08, 2, 10, 2.69, 2.74, 16.6, -0.01], ["Ir", 1.77, 2, 10, 2.37, 2.72, 15.4, 0.0], ["Ir", 2.52, 2, 11, 2.65, 2.75, 15.6, -0.03], ["Ir", 1.29, 2, 11, 2.59, 2.73, 15.6, 0.03], ["Ir", 2.34, 2, 11, 2.65, 2.71, 14.8, 0.02], ["Ir", 3.38, 2, 12, 2.63, 2.75, 14.5, 0.01], ["Ir", "bulk", null, 12, 2.72, 2.72, 14.2, 0.0]]}, "r²SCAN_other_forms": [{"repeat_in_coincidence_cells": 2, "boundary_energy_J_m2": 1.934, "excess_volume_A3_per_A2": 0.43}, {"repeat_in_coincidence_cells": 1, "boundary_energy_J_m2": 1.939, "excess_volume_A3_per_A2": 0.4}], "r²SCAN_structure": {"about": "The relaxed bicrystal, in Cartesian Å. One boundary lies at z = 12.28, and the other at about 0.", "cell": [[3.845, 0.0, 0.0], [0.0, 14.641, 0.0], [0.0, 0.0, 24.555]], "atoms": ["Ir 0.96 1.76 0.50", "Ir 0.96 7.52 0.53", "Ir 2.88 11.83 0.59", "Ir 2.88 5.62 1.08", "Ir 0.96 10.00 1.29", "Ir 2.88 14.24 1.77", "Ir 0.96 3.93 1.92", "Ir 2.88 8.21 2.10", "Ir 0.96 12.50 2.34", "Ir 2.88 2.14 2.52", "Ir 0.96 6.43 2.87", "Ir 2.88 10.74 3.06", "Ir 0.96 0.37 3.38", "Ir 2.88 4.66 3.60", "Ir 0.96 8.97 3.88", "Ir 2.88 13.22 4.18", "Ir 0.96 2.88 4.37", "Ir 2.88 7.19 4.65", "Ir 0.96 11.48 4.89", "Ir 2.88 1.14 5.11", "Ir 0.96 5.41 5.35", "Ir 2.88 9.74 5.60", "Ir 0.96 14.01 5.91", "Ir 2.88 3.66 6.14", "Ir 0.96 7.95 6.37", "Ir 2.88 12.23 6.68", "Ir 0.96 1.91 6.92", "Ir 2.88 6.18 7.17", "Ir 0.96 10.48 7.39", "Ir 2.88 0.13 7.63", "Ir 0.96 4.44 7.90", "Ir 2.88 8.74 8.10", "Ir 0.96 12.99 8.40", "Ir 2.88 2.66 8.68", "Ir 0.96 6.95 8.89", "Ir 2.88 11.22 9.22", "Ir 0.96 0.89 9.41", "Ir 2.88 5.18 9.75", "Ir 0.96 9.46 9.94", "Ir 2.88 13.75 10.17", "Ir 0.96 3.39 10.36", "Ir 2.88 7.73 10.51", "Ir 0.96 11.96 10.98", "Ir 2.88 1.70 11.20", "Ir 2.88 10.14 11.69", "Ir 0.96 14.44 11.75", "Ir 0.96 5.56 11.77", "Ir 2.88 12.88 12.78", "Ir 2.88 7.12 12.81", "Ir 0.96 2.82 12.87", "Ir 0.96 9.02 13.36", "Ir 2.88 4.64 13.57", "Ir 0.96 0.40 14.04", "Ir 2.88 10.71 14.19", "Ir 0.96 6.43 14.38", "Ir 2.88 2.14 14.62", "Ir 0.96 12.50 14.80", "Ir 2.88 8.21 15.14", "Ir 0.96 3.90 15.34", "Ir 2.88 14.27 15.66", "Ir 0.96 9.98 15.87", "Ir 2.88 5.67 16.16", "Ir 0.96 1.42 16.46", "Ir 2.88 11.76 16.65", "Ir 0.96 7.45 16.92", "Ir 2.88 3.16 17.17", "Ir 0.96 13.51 17.38", "Ir 2.88 9.23 17.63", "Ir 0.96 4.91 17.88", "Ir 2.88 0.63 18.19", "Ir 0.96 10.98 18.42", "Ir 2.88 6.69 18.65", "Ir 0.96 2.42 18.96", "Ir 2.88 12.73 19.20", "Ir 0.96 8.46 19.45", "Ir 2.88 4.16 19.66", "Ir 0.96 14.51 19.91", "Ir 2.88 10.20 20.18", "Ir 0.96 5.90 20.38", "Ir 2.88 1.65 20.68", "Ir 0.96 11.98 20.96", "Ir 2.88 7.69 21.17", "Ir 0.96 3.42 21.49", "Ir 2.88 13.75 21.69", "Ir 0.96 9.46 22.03", "Ir 2.88 5.18 22.22", "Ir 0.96 0.89 22.45", "Ir 2.88 11.25 22.64", "Ir 0.96 6.92 22.79", "Ir 2.88 2.68 23.26", "Ir 0.96 12.94 23.47", "Ir 0.96 4.51 23.96", "Ir 2.88 0.20 24.03", "Ir 2.88 9.08 24.05"]}, "run_times": ["search for the boundary's low forms, on the learned potential NEP89 (in LAMMPS) and the learned potential PET-MAD, 2 runs: 374 to 564 s each on 16 vCPUs (AMD EPYC).", "r²SCAN relaxation of the bulk, in our DFT code (1 atoms): 14 s on 16 vCPUs (AMD EPYC).", "r²SCAN relaxation of one form of the boundary, with single points of it and of the perfect crystal, in our DFT code, 3 runs (94 atoms): 584 to 787 s each on 16 vCPUs (AMD EPYC, Intel Xeon).", "r²SCAN relaxation of one form of the boundary, with single points of it and of the perfect crystal, in our DFT code (190 atoms): 1,600 s on 32 vCPUs (AMD EPYC).", "r²SCAN single points of the bicrystal and the perfect crystal, in our DFT code, 2 runs (94 atoms): 1,688 to 1,910 s each on 16 vCPUs (AMD EPYC, Intel Xeon).", "search for the weakest cut, on the learned potential PET-MAD (94 atoms): 140 s on 16 vCPUs (AMD EPYC).", "r²SCAN relaxation and single point of the cleaved cell, in our DFT code, 2 runs (94 atoms): 1,629 to 1,749 s each on 32 vCPUs (AMD EPYC, Intel Xeon).", "PBEsol relaxation of the bulk, in our DFT code (1 atoms): 16 s on 16 vCPUs (AMD EPYC).", "PBEsol single points of the bicrystal and the perfect crystal, in our DFT code (94 atoms): 508 s on 16 vCPUs (AMD EPYC).", "PBEsol single point of the cleaved cell, in our DFT code (94 atoms): 397 s on 32 vCPUs (AMD EPYC).", "RPBE relaxation of the bulk, in our DFT code (1 atoms): 12 s on 16 vCPUs (AMD EPYC).", "RPBE single points of the bicrystal and the perfect crystal, in our DFT code (94 atoms): 568 s on 16 vCPUs (AMD EPYC).", "RPBE single point of the cleaved cell, in our DFT code (94 atoms): 385 s on 32 vCPUs (AMD EPYC).", "r²SCAN single points of the bicrystal and the perfect crystal, in our DFT code (190 atoms): 3,805 s on 32 vCPUs (AMD EPYC)."]}